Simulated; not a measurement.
{"material": "amorphous LaAlO₃", "defect": "Zr in place of La", "method": "These results are calculated by density functional theory, in the hybrid HSE06 unless a key names another functional. The film is modelled by 6 periodic cells, with no surface, which were chosen from 8 for a low energy and a wide gap. First the learned potential PET-MAD-S 1.6 quenched them from the melt at about 60 K/ps, with springs to keep hot anions from pairing. r²SCAN then aged each by keeping whichever of over 100 local disturbances lowered it, and r²SCAN+rVV10 relaxed it to zero stress. Plain r²SCAN then relaxed its atoms once more. Each site is a random La atom of a cell. The film only relaxes about the defect, and isn't melted or annealed with it, so an impurity that was there during growth may be bonded otherwise. Our plane-wave PAW DFT code relaxed each charge at fixed volume and spin, first in r²SCAN (500 eV) from distorted starts and from the neighbouring charges' structures, and then in HSE06 (450 eV) from the best of those, at the k-point (¼, ¼, ¼), with Γ too for the band edges. Spin–orbit coupling and zero-point motion are left out. Charged cells have Kumagai and Oba's correction, and vertical levels that of Gake et al., both in our own code, with the film's dielectric constants from perturbation theory in r²SCAN, at Γ in one to three of its cells.", "known_error": "In our tests, mostly on vacancies, H and main-group guests in oxides and nitrides, a site's thermodynamic level in HSE06 moved by 0.05 eV in VASP at the same structures (root mean square), by 0.2 in a cell four times as large, and by 0.2 with 60% more starts, which moved a mean of six sites by 0.1. Most hardly moved, and a few by 1 eV or more. Those starts moved HSE06's vertical levels by 0.4 eV, and formation energies in both HSE06 and r²SCAN by 0.2, apart from two sites in Si₃N₄. Where we compared them, HSE06's gaps of such cells lay from about 1.5 eV under measured ones (SiO₂ and AlN) to about 1 over (Nb₂O₅), so whether a level near an edge is in a real film's gap isn't settled.", "check_against_measurements": "In HSE06, eleven vertical levels in amorphous oxides were 0.9 eV from measured absorption, photoemission and detrapping energies (root mean square), which misses our bar of 0.6, though an absorption also has the attraction that these leave out. The error in a change was 1.2 eV, against 2.1 for predicting none. HSE06's thermodynamic levels in two silicate glasses failed against redox potentials in melts: under 80% of pairs were in order, and changes were worse than predicting none. A melt compensates each charge and these cells don't, and the errors follow the defect's charge, by about 1 eV for each unit.", "definitions": "A level is the Fermi level at which two relaxed charges are equal in energy, whatever barrier lies between them. A vertical level keeps the atoms of its first charge, and has no attraction between electron and hole. Each method's edges are its own highest filled and lowest empty levels of the same cell with nothing added. They can be tail states, and they and the film's own traps can lie on the miscoordinated atoms that a fast quench leaves. U is the level at which a charge gains an electron less that at which it loses one. It is given only at sites where every carrier is on or beside the defect, and the spin on the Zr changes in both steps with no bond between anions made or broken, so its mean needn't be the difference of the mean levels. A carrier counts as spread if under about half of it lies in a sphere of 15 atoms' volume. So small a cell can't hold a shallow, hydrogen-like state. A state with no unpaired electron is spin-restricted. Each method has its own state of each charge, which is the lowest that it found, except that one with a spread carrier has to be 0.7 eV lower to count, and one with a carrier trapped elsewhere 0.5 eV. Charges that weren't tried can be lower, as the film itself can trap further carriers. A bond is any contact within 0.45 Å of the covalent radii's sum that no third atom bridges at over 80°. Formation energies have the Fermi level at the method's own valence edge, and exchange atoms with ω-Zr and double hcp La. They leave out what the glass itself gained, where undoing the defect shows a gain. If the Zr held all the change, its formal valence would be the charge plus 3. An atom's spin or share is that in its Voronoi cell.", "charges_tried": ["+1", "0", "−1"], "site": "6 of 6", "place_angstrom": [5.06, 0.09, 10.19], "bonds_of_the_La_that_was_there_in_r2scan": "O at 2.32, O at 2.35, O at 2.42, O at 2.51, O at 2.64, O at 2.69, O at 2.94 Å", "the_host_cells_atoms_by_number_of_bonds_in_r2scan": {"Al": {"4": 16, "5": 5}, "La": {"6": 9, "7": 7, "8": 5}, "O": {"3": 21, "4": 41, "5": 1}}, "structure_before_relaxing_made_from_the_r2scan_host": {"lattice_angstrom": [[11.279, -0.109, -0.594], [-0.114, 11.239, 0.121], [-0.589, 0.108, 11.997]], "positions_angstrom": {"Al1": [9.94, 8.57, 10.46], "Al2": [1.31, 3.86, 5.98], "Al3": [10.45, 3.43, 3.3], "Al4": [5.85, 9.24, 1.19], "Al5": [0.14, 8.69, 5.21], "Al6": [9.59, 3.07, 6.33], "Al7": [3.1, 6.09, 8.29], "Al8": [7.46, 5.96, 12.18], "Al9": [9.51, 1.26, 1.74], "Al10": [6.97, 2.63, 9.95], "Al11": [7.73, 1.95, 4.01], "Al12": [1.02, 6.56, 10.64], "Al13": [4.09, 8.03, -1.28], "Al14": [3.2, 5.83, 5.51], "Al15": [5.57, 4.39, 4.13], "Al16": [6.9, 6.48, 2.33], "Al17": [8.65, 10.23, 0.07], "Al18": [3.39, 0.26, 1.31], "Al19": [0.38, 6.06, 7.49], "Al20": [2.9, 1.43, 7.67], "Al21": [5.07, 5.32, 10.15], "La22": [3.29, 6.24, 1.86], "La23": [3.0, 9.24, 7.44], "La24": [2.47, 3.36, 10.62], "La25": [6.49, 8.39, 9.4], "La26": [5.67, 3.47, 7.23], "La27": [9.36, 8.52, 7.25], "La28": [9.08, 5.77, 5.07], "La29": [-0.38, 6.76, 2.0], "La30": [3.41, 9.26, 3.7], "La31": [6.19, -0.03, 6.46], "La32": [8.96, 0.56, 8.91], "La33": [5.91, 2.95, 1.12], "La34": [8.55, 9.72, 3.63], "La35": [10.47, 3.39, 11.4], "La36": [0.28, 0.66, 5.88], "La37": [0.44, 10.24, 2.09], "La38": [1.14, 11.13, 10.22], "La39": [2.35, 2.95, 2.93], "La40": [5.87, 7.34, 5.69], "La41": [8.49, 5.42, 9.06], "O42": [10.05, 6.24, 7.57], "O43": [7.8, 10.11, 7.71], "O44": [4.28, 4.52, 11.52], "O45": [10.02, 9.05, 0.05], "O46": [1.57, 4.68, 1.62], "O47": [5.45, 8.87, -0.49], "O48": [0.56, 2.77, 4.67], "O49": [4.42, 1.54, 6.82], "O50": [6.34, 4.17, 9.41], "O51": [10.55, 2.68, 1.72], "O52": [10.29, 0.15, 2.89], "O53": [5.69, 7.78, 2.22], "O54": [6.78, 5.72, 3.92], "O55": [6.08, 1.93, 11.24], "O56": [4.24, 6.98, 9.54], "O57": [7.68, 0.33, 4.65], "O58": [6.68, 1.51, 8.58], "O59": [2.32, 4.55, 4.65], "O60": [10.34, 9.75, 5.46], "O61": [2.46, 0.36, 2.83], "O62": [4.8, 9.48, 5.58], "O63": [2.11, 10.65, 0.44], "O64": [2.74, 9.44, 9.84], "O65": [7.03, 6.85, 7.61], "O66": [8.15, 7.94, 5.11], "O67": [3.2, 1.43, 9.42], "O68": [1.76, 11.21, 7.68], "O69": [3.74, 1.91, 0.81], "O70": [6.9, 5.05, 1.28], "O71": [7.93, 1.84, 2.27], "O72": [5.0, 10.03, 8.38], "O73": [-0.17, 7.5, 11.46], "O74": [1.76, 8.05, 2.31], "O75": [3.71, 7.02, 6.89], "O76": [9.73, 0.44, 0.22], "O77": [6.35, 2.88, 4.53], "O78": [10.95, 4.28, 6.1], "O79": [9.6, 5.23, -0.3], "O80": [10.29, 5.15, 3.21], "O81": [9.19, 2.9, 4.52], "O82": [7.48, 9.91, 1.35], "O83": [4.47, 4.18, 2.79], "O84": [6.51, 6.32, 10.75], "O85": [10.36, 9.87, 9.31], "O86": [1.48, 6.78, 8.87], "O87": [7.29, 10.44, 10.52], "O88": [0.49, 1.96, 10.84], "O89": [10.61, 8.47, 3.05], "O90": [1.66, 9.57, 5.23], "O91": [8.7, 2.83, 9.94], "O92": [10.01, 1.5, 6.92], "O93": [2.48, 7.03, 11.57], "O94": [4.65, 10.42, 1.75], "O95": [8.7, 7.77, 9.56], "O96": [3.88, 4.6, 8.82], "O97": [0.07, 7.25, 6.17], "O98": [4.83, 4.97, 5.63], "O99": [0.63, 4.86, 10.64], "O100": [8.22, 4.0, 6.88], "O101": [8.39, 7.03, 1.53], "O102": [3.68, 6.97, 4.21], "O103": [1.99, 5.31, 6.94], "O104": [1.78, 2.51, 6.96], "Zr105": [5.06, 0.09, 10.19]}}, "gap_in_hse06_ev": 5.2, "gap_in_r2scan_ev": 4.15, "levels": [{"charges": "+1/0", "above_valence_edge_in_hse06_ev": 4.28, "below_conduction_edge_in_hse06_ev": 0.92, "above_valence_edge_in_r2scan_ev": 3.49}, {"charges": "0/−1", "above_valence_edge_in_hse06_ev": 4.42, "below_conduction_edge_in_hse06_ev": 0.78, "above_valence_edge_in_r2scan_ev": 3.67}], "vertical_levels": [{"from_charge": "+1", "to_charge": "0", "above_valence_edge_in_hse06_ev": 5.35, "below_conduction_edge_in_hse06_ev": -0.15, "notes_on_hse06": ["Here it lies within the conduction band."]}, {"from_charge": "0", "to_charge": "+1", "above_valence_edge_in_hse06_ev": 3.03, "below_conduction_edge_in_hse06_ev": 2.18}, {"from_charge": "−1", "to_charge": "0", "above_valence_edge_in_hse06_ev": 2.02, "below_conduction_edge_in_hse06_ev": 3.18}], "u_by_charge_in_hse06_ev": {"0": 0.14}, "states_in_hse06": [{"charge": "+1", "unpaired_electrons": 0, "lowest_of_the_charges_tried_at_fermi_levels": "below 4.28 eV", "formation_energy_in_r2scan_ev": -1.36, "correction_included_in_hse06_ev": 0.05, "bonds_of_the_added_Zr": "O at 1.99, O at 2.10, O at 2.12, O at 2.13, O at 2.15, O at 2.61 Å", "unpaired_electrons_tried_in_either_method": [0], "starts": {"HSE06": 1, "r²SCAN": 7}, "largest_force_ev_per_angstrom": 0.044, "relaxed_positions_of_atoms_that_moved_over_0.15_angstrom": {"La24": [2.47, 3.31, 10.47], "O45": [9.96, 9.2, -0.03], "O46": [1.49, 4.84, 1.83], "O47": [5.33, 9.17, -0.63], "O53": [5.66, 7.77, 2.01], "O55": [5.96, 1.81, 11.15], "O58": [6.59, 1.42, 8.66], "O59": [2.47, 4.4, 4.77], "O64": [2.53, 9.23, 9.65], "O67": [3.52, 1.23, 9.45], "O72": [5.01, 10.2, 8.51], "O76": [9.62, 0.58, 0.14], "O86": [1.44, 6.62, 8.94], "O87": [7.11, 10.55, 10.52], "O99": [0.74, 4.82, 10.86], "O104": [1.89, 2.59, 7.22], "Zr105": [5.36, 0.22, 9.91]}}, {"charge": "0", "unpaired_electrons": 1, "carriers": "on or beside the defect", "lowest_of_the_charges_tried_at_fermi_levels": "above 4.28 eV and below 4.42 eV", "formation_energy_in_r2scan_ev": 2.13, "bonds_of_the_added_Zr": "O at 2.04, O at 2.10, O at 2.22, O at 2.26, O at 2.51, O at 2.52 Å", "atoms_with_most_spin": [{"atom": "Zr105", "spin": 0.6}], "unpaired_electrons_tried_in_either_method": [1], "starts": {"HSE06": 1, "r²SCAN": 10}, "largest_force_ev_per_angstrom": 0.038, "relaxed_positions_of_atoms_that_moved_over_0.15_angstrom": {"La38": [1.3, 11.09, 10.25], "O46": [1.5, 4.78, 1.77], "O47": [5.37, 9.08, -0.62], "O53": [5.64, 7.71, 2.0], "O55": [5.97, 1.81, 11.1], "O59": [2.44, 4.45, 4.71], "O64": [2.51, 9.19, 9.67], "O67": [3.45, 1.34, 9.36], "O72": [4.96, 10.19, 8.55], "O86": [1.45, 6.63, 8.91], "O87": [7.13, 10.53, 10.55], "O99": [0.74, 4.82, 10.79], "Zr105": [5.23, 0.15, 10.07]}}, {"charge": "−1", "unpaired_electrons": 0, "carriers": "on or beside the defect", "lowest_of_the_charges_tried_at_fermi_levels": "above 4.42 eV", "formation_energy_in_r2scan_ev": 5.8, "correction_included_in_hse06_ev": 0.15, "bonds_of_the_added_Zr": "O at 1.94, O at 2.10, O at 2.16, O at 2.20, O at 2.26 Å", "other_minima": [{"uncorrected_energy_over_this_in_hse06_ev": 0.44, "unpaired_electrons": 2, "carriers": "some trapped elsewhere in the film"}], "unpaired_electrons_tried_in_either_method": [0, 2], "starts": {"HSE06": 2, "r²SCAN": 11}, "largest_force_ev_per_angstrom": 0.025, "relaxed_positions_of_atoms_that_moved_over_0.15_angstrom": {"Al17": [8.58, 10.37, 0.07], "Al18": [3.62, 0.28, 1.11], "La25": [6.42, 8.47, 9.52], "La33": [5.81, 2.84, 0.96], "La38": [1.27, 11.06, 10.22], "O43": [7.81, 10.22, 7.81], "O44": [4.32, 4.38, 11.4], "O45": [9.99, 9.26, -0.03], "O46": [1.48, 4.88, 1.82], "O50": [6.37, 4.24, 9.28], "O55": [4.46, 0.63, 11.8], "O59": [2.43, 4.46, 4.71], "O62": [4.83, 9.48, 5.72], "O64": [2.54, 9.16, 9.73], "O65": [7.0, 7.06, 7.64], "O67": [3.47, 1.42, 9.34], "O69": [3.47, 2.13, 0.96], "O72": [4.95, 10.26, 8.63], "O76": [9.59, 0.64, 0.11], "O86": [1.43, 6.61, 8.93], "O87": [7.04, 10.65, 10.59], "O88": [0.42, 1.91, 10.67], "O91": [8.73, 2.93, 9.8], "O94": [4.62, 10.25, 1.98], "O99": [0.67, 4.8, 10.81], "Zr105": [5.29, 0.43, 10.06]}}]}